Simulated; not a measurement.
{"material": "amorphous SiTiO₄ on 3C-SiC", "family": "amorphous insulators on silicon, germanium and other cubic channels", "design": {"channel": "3C-SiC", "host": "Si", "guest": "Ti", "share": 0.5, "nitrogen": 0}, "what": "one cell of amorphous SiTiO₄", "formula": "Ti18O72Si18", "method": "Quenched from the melt with the learned potential PET-MAD, which also gave the vibrations, and relaxed with its cell in r²SCAN (our DFT code). The gap with vibrations is from one snapshot, so its difference from the gap at rest is noisy. A gap is at Γ. It passes over one filled level for every 20 anions, and up to as many empty ones that are spread over fewer than ten atoms. The optical permittivity is from r²SCAN in VASP.", "check_against_measurements": {"summary": "This method failed its check, against internal photoemission from one group on 12 channels and photoemission from seven groups on silicon. Between channels, a change in the insulator's conduction edge over the channel's valence edge was 0.68 eV off (root mean square), where 0.5 was allowed and predicting no change gives 0.70. A change of insulator was 0.69 eV off for electrons, against 0.64, and 0.87 for holes, against 0.92. Without silica, both were about twice as far off as predicting no change. Against internal photoemission, the conduction edges of insulators other than silica lay 0.5 eV too low on silicon, on average, and 0.5 eV too high on germanium. Barriers for holes were 0.7 eV too high on average, and Al₂O₃'s and HfO₂'s on silicon 0.9 to 2.3 eV too high. Nine of the alloy channels weren't compared, SiGe among them. The channel's gap, which the barrier for electrons subtracts, is unchecked, as are the density, the permittivity and the bonds.", "properties": {}}, "caveats": ["By our own rule, a cell is partly crystallised if its cations' strongest Bragg peak is over half a perfect crystal's. Glassy ones have 0.15 to 0.4 of it, and some lie between.", "The hybrid's gaps of these glasses can miss those of real films by about 2 eV either way. Silica's is 9.9 eV against a measured 8.9 (Afanas'ev and Stesmans, 2000)."], "quench_ps": 13.8, "partly_crystallised": false, "density_g_cm3": 2.407, "optical_permittivity_zz": 2.883, "gap_ev": {"r2scan": 3.877, "hse06": 5.053, "dielectric_dependent_pbe0": 6.827, "dielectric_dependent_pbe0_with_vibrations": 6.41}, "cations": {"Si": {"anions_around": 4.0, "median_bond_angstrom": 1.619}, "Ti": {"anions_around": 4.556, "median_bond_angstrom": 1.829}}, "largest_force_left_ev_angstrom": 0.017, "structure_from_learned_potential": {"lattice_angstrom": [[12.063, 0.0, 0.0], [0.0, 12.063, 0.0], [0.0, 0.0, 12.063]], "sites_fractional": [["Ti", 0.3511, 0.0487, 0.5432], ["O", 0.7005, 0.0807, 0.9366], ["O", 0.2456, 0.2174, 0.0082], ["Ti", 0.9937, 0.8678, 0.3021], ["Si", 0.3367, 0.9034, 0.996], ["Ti", 0.5857, 0.4234, 0.6588], ["O", 0.9096, 0.2666, 0.29], ["Ti", 0.9974, 0.7234, 0.0457], ["Si", 0.2273, 0.5751, 0.0819], ["O", 0.6618, 0.9702, 0.5476], ["Si", 0.7873, 0.5638, 0.1246], ["O", 0.974, 0.7231, 0.8936], ["O", 0.3428, 0.8949, 0.507], ["Si", 0.9797, 0.4111, 0.8175], ["Si", 0.8055, 0.0619, 0.0159], ["Si", 0.653, 0.0143, 0.8294], ["Ti", 0.0545, 0.6622, 0.7864], ["O", 0.6779, 0.2724, 0.1951], ["Si", 0.4531, 0.6912, 0.0373], ["O", 0.7123, 0.3711, 0.5936], ["O", 0.5971, 0.7228, 0.6803], ["O", 0.7498, 0.7068, 0.8095], ["O", 0.6991, 0.0159, 0.3116], ["Ti", 0.0178, 0.1463, 0.1881], ["O", 0.0752, 0.2703, 0.4778], ["O", 0.9248, 0.0281, 0.2557], ["Si", 0.3664, 0.1647, 0.9823], ["O", 0.0632, 0.5179, 0.8148], ["O", 0.5237, 0.8481, 0.3858], ["O", 0.6498, 0.3475, 0.9749], ["O", 0.8397, 0.4393, 0.1334], ["O", 0.7532, 0.9841, 0.7455], ["O", 0.8512, 0.1723, 0.082], ["O", 0.843, 0.8459, 0.2785], ["Ti", 0.8221, 0.2957, 0.1694], ["O", 0.1057, 0.9697, 0.8724], ["O", 0.5256, 0.5553, 0.3494], ["O", 0.528, 0.4462, 0.1598], ["O", 0.0369, 0.2852, 0.1181], ["Si", 0.7327, 0.7016, 0.6733], ["O", 0.5134, 0.6608, 0.1529], ["O", 0.8777, 0.9968, 0.5709], ["O", 0.3406, 0.6189, 0.0261], ["O", 0.9377, 0.3932, 0.6904], ["Ti", 0.2055, 0.8287, 0.2228], ["O", 0.2353, 0.6033, 0.2146], ["O", 0.063, 0.7541, 0.2316], ["O", 0.1183, 0.1676, 0.2967], ["O", 0.7747, 0.5892, 0.615], ["Si", 0.7675, 0.9393, 0.6207], ["O", 0.7698, 0.973, 0.1096], ["O", 0.8849, 0.6533, 0.1168], ["Si", 0.0, 0.957, 0.5418], ["O", 0.2383, 0.878, 0.0853], ["O", 0.5963, 0.8965, 0.8627], ["Ti", 0.999, 0.3563, 0.3831], ["O", 0.0707, 0.9004, 0.6402], ["O", 0.1517, 0.6637, 0.4642], ["O", 0.0036, 0.8446, 0.4599], ["O", 0.4362, 0.8241, 0.0398], ["O", 0.7, 0.5767, 0.2258], ["O", 0.0529, 0.3192, 0.8817], ["Si", 0.8002, 0.9678, 0.2403], ["O", 0.0044, 0.8721, 0.0552], ["O", 0.0552, 0.0567, 0.4777], ["O", 0.1711, 0.7431, 0.7179], ["O", 0.5204, 0.3089, 0.7232], ["O", 0.1276, 0.6501, 0.032], ["Ti", 0.7184, 0.4637, 0.9063], ["Ti", 0.201, 0.5628, 0.3586], ["Ti", 0.1351, 0.3173, 0.0115], ["Ti", 0.5697, 0.317, 0.0977], ["O", 0.3919, 0.1925, 0.8541], ["O", 0.4121, 0.6875, 0.4815], ["Si", 0.1305, 0.1556, 0.4307], ["Ti", 0.0916, 0.7477, 0.5743], ["O", 0.9017, 0.438, 0.4593], ["Si", 0.0291, 0.9821, 0.98], ["O", 0.8641, 0.4348, 0.8833], ["Si", 0.5659, 0.56, 0.223], ["O", 0.3712, 0.0327, 0.004], ["O", 0.5687, 0.0975, 0.7715], ["O", 0.0737, 0.0701, 0.0732], ["Si", 0.4716, 0.1857, 0.7472], ["O", 0.2014, 0.4477, 0.051], ["O", 0.4109, 0.15, 0.6362], ["Si", 0.3999, 0.8083, 0.423], ["O", 0.4975, 0.4971, 0.5592], ["O", 0.7158, 0.5702, 0.0104], ["O", 0.9922, 0.6657, 0.6461], ["O", 0.2548, 0.1343, 0.467], ["O", 0.3216, 0.7966, 0.3126], ["O", 0.475, 0.0627, 0.4442], ["O", 0.3243, 0.5025, 0.4177], ["Ti", 0.8372, 0.4526, 0.5934], ["O", 0.6407, 0.4933, 0.7818], ["O", 0.1323, 0.9387, 0.2858], ["O", 0.0985, 0.4575, 0.3346], ["Ti", 0.1982, 0.9084, 0.7653], ["Ti", 0.5904, 0.9792, 0.4156], ["Si", 0.4423, 0.5599, 0.4546], ["O", 0.3036, 0.8695, 0.871], ["O", 0.458, 0.224, 0.0622], ["O", 0.7917, 0.8067, 0.6151], ["O", 0.9073, 0.0227, 0.9393], ["O", 0.2666, 0.9987, 0.6797], ["O", 0.5243, 0.6661, 0.9261], ["Ti", 0.605, 0.7496, 0.8308]]}, "structure_after_r2scan": {"lattice_angstrom": [[12.318, -0.07, -0.024], [-0.07, 12.121, 0.033], [-0.024, 0.033, 11.642]], "sites_fractional": [["Ti", 0.3502, 0.0519, 0.5454], ["O", 0.7039, 0.0921, 0.9258], ["O", 0.2533, 0.2253, 0.0025], ["Ti", 0.9909, 0.8663, 0.2874], ["Si", 0.3353, 0.9058, 0.9974], ["Ti", 0.589, 0.416, 0.6501], ["O", 0.9168, 0.2645, 0.2905], ["Ti", 0.9937, 0.7294, 0.0474], ["Si", 0.2202, 0.5879, 0.0613], ["O", 0.6648, 0.9475, 0.5435], ["Si", 0.7837, 0.5627, 0.1233], ["O", 0.9659, 0.739, 0.8909], ["O", 0.3439, 0.8997, 0.5081], ["Si", 0.9654, 0.4001, 0.8236], ["Si", 0.8055, 0.0731, 0.0104], ["Si", 0.6606, 0.0135, 0.8215], ["Ti", 0.0574, 0.6608, 0.8098], ["O", 0.6758, 0.2667, 0.2176], ["Si", 0.4495, 0.695, 0.0305], ["O", 0.7105, 0.3773, 0.5717], ["O", 0.6141, 0.723, 0.6759], ["O", 0.7572, 0.7023, 0.8162], ["O", 0.7019, 0.0185, 0.315], ["Ti", 0.0162, 0.1538, 0.1867], ["O", 0.0817, 0.2698, 0.4805], ["O", 0.9246, 0.0309, 0.255], ["Si", 0.3709, 0.1664, 0.9995], ["O", 0.0275, 0.5185, 0.8375], ["O", 0.5137, 0.8542, 0.3747], ["O", 0.6369, 0.3343, 0.9905], ["O", 0.8313, 0.4398, 0.1496], ["O", 0.7615, 0.99, 0.7373], ["O", 0.8508, 0.1833, 0.0798], ["O", 0.8408, 0.8487, 0.2717], ["Ti", 0.8136, 0.2949, 0.1812], ["O", 0.0985, 0.9619, 0.8739], ["O", 0.5338, 0.5727, 0.3599], ["O", 0.5328, 0.4475, 0.176], ["O", 0.0503, 0.2915, 0.1187], ["Si", 0.7465, 0.7002, 0.6749], ["O", 0.5034, 0.6591, 0.1514], ["O", 0.8789, 0.9948, 0.5525], ["O", 0.3356, 0.6288, 0.0105], ["O", 0.9273, 0.3891, 0.69], ["Ti", 0.2026, 0.8127, 0.2225], ["O", 0.2194, 0.6223, 0.1977], ["O", 0.0542, 0.7468, 0.2187], ["O", 0.1183, 0.1633, 0.2958], ["O", 0.7859, 0.5894, 0.6133], ["Si", 0.7759, 0.9346, 0.613], ["O", 0.7676, 0.9843, 0.1061], ["O", 0.8827, 0.649, 0.1072], ["Si", 0.0007, 0.9525, 0.5361], ["O", 0.2373, 0.8648, 0.0826], ["O", 0.6147, 0.8944, 0.8651], ["Ti", 0.0105, 0.3576, 0.381], ["O", 0.0575, 0.8913, 0.6443], ["O", 0.1491, 0.6627, 0.4626], ["O", 0.0047, 0.8434, 0.4503], ["O", 0.4356, 0.8276, 0.0352], ["O", 0.6969, 0.5916, 0.222], ["O", 0.0525, 0.314, 0.8756], ["Si", 0.8008, 0.9727, 0.2406], ["O", 0.9919, 0.8792, 0.0635], ["O", 0.068, 0.0539, 0.4869], ["O", 0.17, 0.7429, 0.7242], ["O", 0.5373, 0.2939, 0.7154], ["O", 0.1238, 0.6591, 0.9967], ["Ti", 0.7114, 0.4402, 0.9093], ["Ti", 0.2036, 0.5719, 0.3532], ["Ti", 0.1412, 0.3211, 0.0045], ["Ti", 0.5644, 0.3127, 0.1225], ["O", 0.425, 0.1926, 0.8764], ["O", 0.4187, 0.6957, 0.4983], ["Si", 0.136, 0.1552, 0.4341], ["Ti", 0.0878, 0.7423, 0.5821], ["O", 0.9123, 0.44, 0.4517], ["Si", 0.0212, 0.9854, 0.9797], ["O", 0.8508, 0.3967, 0.8937], ["Si", 0.5664, 0.5685, 0.2271], ["O", 0.3628, 0.0345, 0.0212], ["O", 0.5677, 0.0806, 0.7566], ["O", 0.0703, 0.0757, 0.0691], ["Si", 0.4796, 0.1778, 0.7524], ["O", 0.1978, 0.459, 0.0364], ["O", 0.3945, 0.1496, 0.6541], ["Si", 0.3983, 0.8098, 0.4268], ["O", 0.4909, 0.4963, 0.5658], ["O", 0.716, 0.5563, 0.0036], ["O", 0.9981, 0.6565, 0.6578], ["O", 0.2617, 0.1395, 0.4606], ["O", 0.314, 0.7809, 0.3212], ["O", 0.4829, 0.0658, 0.4584], ["O", 0.33, 0.5197, 0.4082], ["Ti", 0.8373, 0.452, 0.5849], ["O", 0.6462, 0.4822, 0.7771], ["O", 0.1318, 0.9268, 0.28], ["O", 0.1114, 0.4574, 0.3319], ["Ti", 0.1915, 0.908, 0.7633], ["Ti", 0.5886, 0.9783, 0.4148], ["Si", 0.4441, 0.5704, 0.461], ["O", 0.3046, 0.883, 0.8653], ["O", 0.4498, 0.2208, 0.0978], ["O", 0.8091, 0.8052, 0.6194], ["O", 0.9052, 0.0305, 0.9341], ["O", 0.2469, 0.0013, 0.669], ["O", 0.5257, 0.6666, 0.9221], ["Ti", 0.6166, 0.7478, 0.8316]]}, "run_times": ["r²SCAN and HSE06 on the channel's crystal in our DFT code (8 atoms): 9 s on 16 vCPUs (AMD EPYC).", "melt, quench and vibrations of the glass with PET-MAD, 6 runs (108 atoms): 1,523 to 1,794 s each on 4 vCPUs (AMD EPYC).", "r²SCAN relaxation of the glass in our DFT code, 6 runs (108 atoms): 120 to 545 s each on 16 vCPUs (AMD EPYC, Intel Xeon).", "levels of the glass in our DFT code, once with HSE06 and twice with dielectric-dependent PBE0, 6 runs (108 atoms): 301 to 599 s each on 16 vCPUs (AMD EPYC, Intel Xeon).", "melt and quench of the insulator on the channel with PET-MAD, 10 runs (240 atoms): 1,081 to 1,509 s each on 16 vCPUs (AMD EPYC).", "r²SCAN relaxation of the stack in our DFT code, 10 runs (240 atoms): 93 to 221 s each on 16 vCPUs (AMD EPYC, Intel Xeon)."]}